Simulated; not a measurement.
{"formula": "BaMgAsF", "space_group": "P4/nmm", "property": "point defect", "of": {"defect": "F vacancy"}, "method": {"name": "DD-RSH-CAM supercell at one k-point, with the atoms held where r²SCAN left them after a search in PBEsol, and corrected for its size", "program": "VASP 6.6.1, with our DFT code for the band gap and the permittivities, and pydefect 0.10.1 for the correction", "known_error": "Seven anion vacancies' levels were 0.2 eV from measured ones on average."}, "notes": ["Charges from +1 to −1 were calculated, in a supercell of 48 atoms whose images lie 9.8 Å apart. There, at one mean-value k-point, away from Γ, VASP relaxed five defect structures with PBEsol, and then, with r²SCAN, the best at each charge that the defect held. A relaxation stops, often at its first step in the second functional, once it is predicted to gain under 4 meV more in the first or 8 meV in the second, and that gain is counted. One that runs out of steps may have up to 50 meV left. The size correction (after Kumagai and Oba) uses a static permittivity of 13.1 to 13.7 by axis.", "In our tests on seven alkali halides, DD-RSH-CAM's gap was within 0.45 eV of the measured one in five, and 0.8 and 1.3 eV too wide in the two fluorides. So this gap may be too wide, and levels may lie nearer one edge or both than is given.", "The remaining notes are on the crystal's structure and ground state.", "The gap in r²SCAN is typically 20 to 30% too narrow, by our tests."], "caution": "Some of these results are doubtful; see the notes after them.", "structure": {"origin_choice": 2, "cell": {"a": 4.397, "c": 9.608}, "sites": [["Ba", "2c", 0.25, 0.25, 0.346], ["Mg", "2a", 0.75, 0.25, 0], ["As", "2c", 0.25, 0.25, 0.8401], ["F", "2b", 0.75, 0.25, 0.5]], "relaxed_in": "r²SCAN", "starting_structure": "a calculated one, made by putting other elements into a structure from the Materials Project or the Crystallography Open Database and relaxing it with the learned potential PET-OMat"}, "values": {"host_band_gap_eV": 2.63, "stable_charges": [1, 0], "transition_levels": [{"charges": "+1/0", "above_valence_band_eV": null, "below_conduction_band_eV": null}]}, "ground_state": {"method": "r²SCAN", "program": "our DFT code", "energy_above_hull_meV_per_atom": 0, "magnetic_order": "none"}, "notes_on_the_results": {"notes": ["VASP then ran DD-RSH-CAM on three of the defect's structures and on the perfect cell, with the atoms held. Those are the states that were stable in r²SCAN or might become so, and the hybrid hasn't tested any other charge. The valence-band top is the perfect cell's highest level, moved by r²SCAN's step from its k-point to the true top, and the gap of 2.6 eV is DD-RSH-CAM's by our DFT code. DD-RSH-CAM's share of exact exchange falls from 100% at short range to 18% at long range, which is the inverse of the crystal's electronic permittivity, and is half way between at 0.4 Å.", "A carrier that is widely spread in r²SCAN isn't shown to be localised in the hybrid. In so small a cell its exchange with itself and the size correction then make its level too deep, so that isn't settled.", "As the Fermi level rises through the gap, the defect's charge goes from +1 to 0. (+1/0) isn't settled, and came out 2.07 eV above the valence-band top and 0.56 eV below the conduction-band bottom. No negative state was found to be stable in the gap.", "Counting from the valence-band top, the study from r²SCAN's energies, in HSE06's gap of 2.2 eV, has (+1/0) not settled.", "At a charge of +1, its 4 nearest Ba (at first 2.65 Å away) move about 0.2 Å outwards, and its 4 nearest F (at first 3.11 Å away) move about 0.15 Å inwards. At a charge of 0, with one unpaired electron and 88% of the atoms' spin on four Ba, its 4 nearest Ba (at first 2.65 Å away) move about 0.05 Å outwards, and its 4 nearest F (at first 3.11 Å away) move by under 0.05 Å on average.", "At a charge of 0 the structure wasn't relaxed in the hybrid, and may spread the electron too far in so polar a crystal, so its level may be deeper."]}, "run_times": {"this_property": ["Our DFT code, r²SCAN DFPT permittivity and Born charges with their ground state (8 atoms, 72 k-points, further k-points of its own for the field's response): 53 s on 4 vCPUs (AMD EPYC).", "Our DFT code, RPA@r²SCAN dielectric matrix at one q-point with its ground state (8 atoms, 4 k-points, 775 empty bands, 150 eV screening cutoff): 11 s on 16 vCPUs (AMD EPYC).", "Our DFT code, DD-RSH-CAM single point (8 atoms, 64 k-points): 16 s on 16 vCPUs (AMD EPYC).", "Our DFT code, r²SCAN single point (8 atoms, 64 k-points): 8 s on 4 vCPUs (AMD EPYC).", "Our DFT code, HSE06 single point (8 atoms, 64 k-points): 23 s on 16 vCPUs (AMD EPYC).", "Our DFT code, r²SCAN single point with band energies (8 atoms, 147 k-points, bands at 4 k-points): 8 s on 4 vCPUs (AMD EPYC).", "Our DFT code, r²SCAN DFPT Γ-point phonons, permittivity and Born charges with their ground state (8 atoms, 72 k-points, further k-points of its own for the field's response): 32 s on 16 vCPUs (AMD EPYC).", "pydefect, finite-size charge corrections, 10 runs: 2 to 3 s each on 4 vCPUs (AMD EPYC), summing to 24 s.", "Its runs, timed or not, include those on the perfect crystal, and the semilocal search for the defect's structures."]}}